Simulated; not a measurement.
{"formula": "Cs2P2S6", "space_group": "Immm", "property": "quasiparticle band gap", "method": {"name": "G₀W₀ from r²SCAN, without phonons or spin–orbit coupling, but for the values that name the coupling", "program": "dft", "known_error": "In our tests on 44 semiconductors without heavy atoms, none an oxide, G₀W₀ from r²SCAN missed the measured band gap by 0.15 eV on average, and was more often too wide."}, "notes": ["For the gap with spin–orbit coupling, each band edge is moved as the coupling moves it in r²SCAN.", "Excitons absorb light below this gap: by some tens of meV in a covalent semiconductor, by up to several tenths of an eV in an oxide, and by 1 to 4 eV where molecular ions or separate groups, such as NO₂⁻ or VO₄³⁻, hold them.", "The DFT code gives the quasiparticle levels, and our own scripts extrapolate them in plane waves and k-points and interpolate them onto a denser mesh of k-points.", "Coordinates of k are in the reciprocal axes of the conventional cell."], "caution": "Some of these results are doubtful; see the notes after them.", "structure": {"cell": {"a": 7.136, "b": 8.711, "c": 9.458}, "sites": [["Cs", "4g", 0, 0.2655, 0], ["P", "4i", 0, 0, 0.3429], ["S", "4h", 0, 0.1791, 0.5], ["S", "8m", 0.2377, 0, 0.2361]], "relaxed_in": "r²SCAN+rVV10", "starting_structure": "a calculated one from the Materials Project"}, "values": {"band_gap_eV": 3.96, "gap_type": "direct, or nearly so", "valence_top_at": "zone-boundary point k = (0, 0.5, 0.5)", "conduction_bottom_at": "zone-boundary point k = (0, 0.5, 0.5)", "least_direct_gap_eV": 3.96, "numerical_error_eV": 0.06, "quasiparticle_weight_at_valence_top": 0.77, "quasiparticle_weight_at_conduction_bottom": 0.8, "gap_between_the_same_states_in_r²SCAN_eV": 2.17, "gap_between_the_same_states_with_bare_exchange_eV": 9.4, "band_gap_with_spin_orbit_eV": 3.96, "least_direct_gap_with_spin_orbit_eV": 3.96}, "ground_state": {"method": "r²SCAN+rVV10", "program": "dft", "energy_above_hull_meV_per_atom": 0, "band_gap_eV": 2.13, "magnetic_order": "none"}, "notes_on_the_results": {"notes": ["G₀W₀ starts from r²SCAN without rVV10, whose gap on this structure is 2.17 eV.", "Other k-points, in another valley or along a flat band, lie so near an edge in energy that whether the gap is direct is too close to tell. Taken at face value, the valence band is about as high at a point near k = (0, 0, 0.32) as at the zone-boundary point k = (0, 0.5, 0.5).", "In r²SCAN+rVV10 the valence-band top is at a point near k = (0, 0, 0.32), where G₀W₀'s band is too near its own top to tell which is higher.", "On 27 k-points, with the screening and the empty bands cut off at 100 eV, G₀W₀'s gap is an unconverged 3.87 eV. Extrapolating the mesh, from 8 and 27 points, changes that by 0.00 eV. Extrapolating the basis, by runs with harder PAW files and cutoffs of up to 260 eV on a coarser mesh, and by a remainder that is fitted to higher cutoffs in small cells, changes it by +0.09 eV. The numerical error is about ±0.06 eV, mostly from the basis.", "Spin–orbit coupling changes r²SCAN's gap by under 0.02 eV."]}, "run_times": {"this_property": ["G₀W₀@r²SCAN quasiparticle energies with their ground state, 4 runs (10 atoms): from 13 s (3 k-points, 699 bands, 100 eV screening cutoff) to 71 s (3 k-points, 1,447 bands, 165 eV screening cutoff) on 4 vCPUs (Intel Xeon), summing to 2.4 min.", "G₀W₀@r²SCAN quasiparticle energies with their ground state, 2 runs (10 atoms): 13 s (3×3×3 k-mesh, 699 bands, 100 eV screening cutoff) and 35 s (3 k-points, 2,830 bands, 260 eV screening cutoff) on 16 vCPUs (AMD EPYC).", "r²SCAN+rVV10 single point with band energies, 2 runs (10 atoms, 32 k-points): 7 s (bands at 7 k-points) and 7 s (bands at 2 k-points) on 4 vCPUs (Intel Xeon).", "r²SCAN single point, 2 runs (10 atoms): 6 s (32 k-points) and 6 s (144 k-points) on 4 vCPUs (AMD EPYC).", "r²SCAN single point with band energies, 2 runs (10 atoms, 32 k-points): 7 s (bands at 17 k-points) and 10 s (bands at 54 k-points) on 4 vCPUs (AMD EPYC).", "r²SCAN+SOC single point with band energies (10 atoms, 32 k-points, with a search for the band edges over many further k-points): 9 s on 16 vCPUs (AMD EPYC).", "r²SCAN single point with band energies (10 atoms, 32 k-points, bands at 1 k-point): 7 s on 4 vCPUs (Intel Xeon).", "Together these used 28 vCPU-minutes."]}}